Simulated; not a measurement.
{"formula": "NiV4S8", "space_group": "C2/m", "property": "surface energy and band edges", "of": {"face": "(0 0 1)", "terminations": ["S, with S at 0.16 Å and 2 V at 1.05 Å beneath it as cut", "2 S, with V at 0.75 Å beneath it as cut"]}, "method": {"name": "r²SCAN on a slab", "program": "dft", "known_error": "Magnets with a gap are untested, and on ten faces of other crystals ionisation energies were on average 0.8 eV too low in r²SCAN and 0.4 eV off in HSE06, and up to 1.7 and 1.1 too low."}, "notes": ["Those differ slightly, which adds to the error of any difference between the runs, and can by itself fail a check.", "The slab was started in the crystal's magnetic order, and no other was tried at the face.", "The band edges given are the crystal's own.", "The surface stress is rough: in our test on one face of a metal, it went from 0.8 to 1.9 N/m with the mesh and the thickness.", "The moments are sizes, for each element's outermost atoms, however deep those lie. Each is within a sphere whose radius is about 0.4 of its atom's shortest bond, so a change in that bond at the face changes the value by that alone.", "The cut breaks 10.5 V–S (2.31 to 2.44 Å), 5.3 V–V (3.06 Å) and 2.6 Ni–S (2.43 Å) bonds per nm², for the two new faces together.", "The slab's two sides differ, so its energy and stress are their means, and any pair of numbers is in the order of the terminations.", "The slab's atoms weren't shaken in DFT, so any distortion that orders the orbitals at the face may have been missed. In our tests with a U on six faces whose ions have a choice of orbitals, shaking lowered two surface energies, by 12 and 23%.", "The slab is bare and stoichiometric. A learned potential (PET-OMat) chose its cut and starting positions, from which r²SCAN relaxed it, with its middle held. A reconstruction may have been missed.", "The remaining notes are on the crystal's structure and ground state.", "r²SCAN's large moments can open a gap in a chalcogenide or pnictide of Fe, Co or Ni that is really a metal, as FeSe is, though a real gap may also be over twice as wide.", "r²SCAN can choose the wrong magnetic order, or give one to a crystal that really has none."], "caution": "Some of these results are doubtful; see the notes after them.", "structure": {"cell": {"a": 11.195, "b": 6.789, "c": 7.993, "beta": 133.49}, "sites": [["Ni", "2a", 0, 0, 0], ["V", "4h", 0, 0.2805, 0.5], ["V", "4i", 0.2762, 0, 0.0391], ["S", "4i", 0.0136, 0, 0.318], ["S", "4i", 0.4415, 0, 0.6581], ["S", "8j", 0.2093, 0.2474, 0.1684]], "relaxed_in": "r²SCAN", "starting_structure": "a calculated one from the Materials Project", "slab": {"atoms": 78, "thickness_A": 17.4, "surface_cell": {"a": 6.79, "b": 11.19, "gamma": 90.0}}}, "values": {"mean_surface_energy_J_per_m2": 0.62, "ionisation_energy_eV": [6.07, 5.76], "electron_affinity_eV": [5.84, 5.54], "work_function_eV": [5.98, 5.67], "mean_tensile_surface_stress_averaged_over_directions_N_per_m": 1.0, "outer_atoms_move_out_from_slab_middle_A": [{"S": 0.04}, {"S": 0.04}], "moment_within_spheres_of_topmost_atoms_μB": [{"V": 0.95, "Ni": 1.18}, {"V": 1.06, "Ni": 0.94}], "their_moment_within_spheres_in_the_crystal_μB": [{"V": 1.36, "Ni": 1.25}, {"V": 1.27, "Ni": 1.25}]}, "ground_state": {"method": "r²SCAN", "program": "dft", "energy_above_hull_meV_per_atom": 22, "magnetic_order": "antiferromagnetic"}, "notes_on_the_results": {"notes": ["The slab has no gap. That may be because its faces have states of their own or charge passes between them, but also because its d or f electrons have filled other orbitals than in the crystal, so all its values are doubtful.", "A calculation of the band edges in HSE06 failed.", "Another cut of this face gives 0.58 J/m², as the mean of its two sides.", "The remaining notes are on the crystal's structure and ground state.", "In its magnetic order, a distortion shifts atoms by up to 0.03 Å, which is averaged out in the structure that is given."]}, "run_times": {"this_property": ["The learned potential PET-OMat, first guess at the structure, which DFT may not use (26 atoms): 10 s on 4 vCPUs (AMD EPYC).", "The learned potential PET-OMat, screening and relaxations of candidate slabs, 4 runs: from 61 s (at most 96 atoms, 1 face) to 6.8 min (at most 200 atoms, 6 faces) on 16 vCPUs, summing to 15 min.", "r²SCAN single point, 10 runs (spin-polarised, cell with vacuum): from 4.2 min (156 atoms, 10 k-points) to 44 min (156 atoms, 27 k-points) on 32 vCPUs, summing to 2.6 h.", "r²SCAN single point, 25 runs (spin-polarised): from 31 s (52 atoms, 6 k-points, cell with vacuum) to 6.3 min (78 atoms, 40 k-points, cell with vacuum) on 16 vCPUs, summing to 73 min.", "r²SCAN single point, 3 runs (26 atoms, spin-polarised): from 4.1 min (9 k-points, cell with vacuum) to 45 min (567 k-points) on 16 vCPUs (AMD EPYC), summing to 55 min.", "r²SCAN relaxation in a fixed cell, 10 runs (spin-polarised, cell with vacuum): from 50 s (26 atoms, 16 k-points, 6 steps) to 11 min (104 atoms, 8 k-points, 8 steps) on 16 vCPUs, summing to 44 min.", "r²SCAN relaxation in a fixed cell, 5 runs (spin-polarised, cell with vacuum): from 7.0 min (104 atoms, 24 k-points, 6 steps) to 15 min (156 atoms, 12 k-points, 8 steps) on 32 vCPUs, summing to 50 min.", "HSE06 single point with band energies (26 atoms, 18 k-points, bands at 4 k-points, spin-polarised): 2.6 min on 16 vCPUs (AMD EPYC).", "PBEsol+U single point, 6 runs (26 atoms, 9 k-points, spin-polarised): 27 to 57 s each on 4 vCPUs (AMD EPYC), summing to 4.5 min.", "PBEsol+U search for the lowest filling of the orbitals (26 atoms, 9 k-points, spin-polarised, light settings): 9.1 min on 4 vCPUs (AMD EPYC).", "HSE06 single point with band energies (26 atoms, 18 k-points, bands at 4 k-points, spin-polarised): 18 min on 16 vCPUs (AMD EPYC).", "r²SCAN single point with band energies (26 atoms, 18 k-points, bands at 1 k-point, spin-polarised): 33 s on 4 vCPUs (AMD EPYC).", "r²SCAN single point with band energies (104 atoms, 40 k-points, bands at 14 k-points, spin-polarised, cell with vacuum): 13 min on 32 vCPUs (Intel Xeon).", "r²SCAN single point with band energies (26 atoms, 50 k-points, bands at 1 k-point, spin-polarised): 27 s on 16 vCPUs (AMD EPYC).", "HSE06 single point, with its SCF unconverged, 4 runs (104 atoms, 3 k-points, spin-polarised, cell with vacuum): 14 to 64 min each on 32 vCPUs, summing to 2.2 h.", "HSE06 single point, with its SCF unconverged, 3 runs (52 atoms, 6 k-points, spin-polarised, cell with vacuum): 10 to 12 min each on 16 vCPUs (AMD EPYC), summing to 33 min.", "r²SCAN relaxation in a fixed cell (26 atoms, 36 k-points, spin-polarised, cell with vacuum, 4 steps): 5.8 min on 16 vCPUs (AMD EPYC).", "r²SCAN relaxation in a fixed cell, 2 runs (52 atoms, spin-polarised, cell with vacuum, 8 steps): 53 min (8 k-points) and 89 min (36 k-points) on 32 vCPUs (AMD EPYC).", "r²SCAN relaxation in a fixed cell, with its SCF unconverged, 2 runs (52 atoms, spin-polarised, cell with vacuum): 12 min (8 k-points) and 25 min (36 k-points) on 16 vCPUs (AMD EPYC).", "HSE06 single point (26 atoms, 9 k-points, spin-polarised, cell with vacuum): 36 min on 16 vCPUs (AMD EPYC).", "HSE06 single point, unfinished, 3 runs (52 atoms, 6 k-points, spin-polarised, cell with vacuum): 5.0 h each on 16 vCPUs (AMD EPYC), summing to 15 h.", "Together these used 590 vCPU-hours.", "These runs were for 6 cuts of its faces together."]}}